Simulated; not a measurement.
{"formula": "RuTeSe", "space_group": "P2_13", "property": "Bader charges", "method": {"name": "r²SCAN, with Bader's analysis of the density", "program": "our DFT code", "known_error": "In our tests on over 100 crystals, our DFT code's and VASP's mean charges of an element differed by 0.01 e in the median, and by about 0.3 e at most, in perchlorates, where our DFT code's match a calculation with all the electrons."}, "notes": ["A Bader charge is not an oxidation state: in a salt it's usually smaller, and in an alloy it also counts how the atoms share the space.", "Our own script averages the atoms' charges, and gives any maximum of the density on a bond between two like atoms of a non-metal or metalloid to those atoms.", "The values leave out spin–orbit coupling."], "caution": "The crystal's structure or ground state is in some doubt; see the notes after the results.", "structure": {"cell": {"a": 6.215}, "sites": [["Ru", "4a", 0.0057, 0.0057, 0.0057], ["Te", "4a", 0.376, 0.376, 0.376], ["Se", "4a", 0.6217, 0.6217, 0.6217]], "relaxed_in": "r²SCAN", "starting_structure": "a calculated one from the Materials Project"}, "values": {"mean_charges_e": {"Ru": 0.15, "Te": 0.25, "Se": -0.4}, "mean_basin_volumes_Å3": {"Ru": 16.7, "Te": 22.8, "Se": 20.5}}, "ground_state": {"method": "r²SCAN", "program": "our DFT code", "energy_above_hull_meV_per_atom": 16, "magnetic_order": "none"}, "notes_on_the_results": {"notes": ["The remaining notes are on the crystal's structure and ground state.", "Without spin–orbit coupling, a narrow gap in r²SCAN of a compound of Sb, Te, Hg or Tl can be too wide as well as too narrow."]}, "run_times": {"this_property": ["Our DFT code, r²SCAN single point with Bader charges (12 atoms, 250 k-points): 30 s on 4 vCPUs (AMD EPYC)."]}}